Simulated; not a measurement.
{"formula": "CaZr4(PO4)6", "space_group": "R-3", "property": "Bader charges", "method": {"name": "r²SCAN, with Bader's analysis of the density", "program": "our DFT code", "known_error": "In our tests on over 100 crystals, our DFT code's and VASP's mean charges of an element differed by 0.01 e in the median, and by about 0.3 e at most, in perchlorates, where our DFT code's match a calculation with all the electrons."}, "notes": ["A Bader charge is not an oxidation state: in a salt it's usually smaller, and in an alloy it also counts how the atoms share the space.", "Our own script averages the atoms' charges, and gives any maximum of the density on a bond between two like atoms of a non-metal or metalloid to those atoms.", "The remaining notes are on the crystal's structure and ground state.", "The gap in r²SCAN is typically 20 to 30% too narrow, by our tests."], "structure": {"cell": {"a": 8.855, "c": 22.645}, "sites": [["Ca", "3a", 0, 0, 0], ["Zr", "6c", 0, 0, 0.1485], ["Zr", "6c", 0, 0, 0.3613], ["P", "18f", 0.0109, 0.2929, 0.7469], ["O", "18f", 0.0085, 0.1964, 0.8037], ["O", "18f", 0.013, 0.8301, 0.917], ["O", "18f", 0.0407, 0.2132, 0.4096], ["O", "18f", 0.0422, 0.2089, 0.6932]], "relaxed_in": "r²SCAN", "starting_structure": "a calculated one from the Materials Project"}, "values": {"mean_charges_e": {"Ca": 1.71, "Zr": 2.82, "P": 3.92, "O": -1.52}, "mean_basin_volumes_Å3": {"Ca": 13.9, "Zr": 10.1, "P": 2.8, "O": 17.1}}, "ground_state": {"method": "r²SCAN", "program": "our DFT code", "energy_above_hull_meV_per_atom": 0, "magnetic_order": "none"}, "notes_on_the_results": {"notes": ["The basins leave out 6% of the cell, where the density is under 0.001 electrons per bohr³."]}, "run_times": {"this_property": ["Our DFT code, r²SCAN single point with Bader charges (35 atoms, 98 k-points): 10 s on 16 vCPUs (AMD EPYC)."]}}